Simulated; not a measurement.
{"material": "amorphous La₂O₃", "defect": "interstitial Ni", "method": "These results are calculated by density functional theory, in the hybrid HSE06 unless a key names another functional. The film is modelled by 6 periodic cells, with no surface, which were chosen from 9 for a low energy and a wide gap. First the learned potential PET-MAD-S 1.6 quenched them from the melt at about 400 K/ps, with springs to keep hot anions from pairing. r²SCAN then aged each by keeping whichever of over 100 local disturbances lowered it, and r²SCAN+rVV10 relaxed it to zero stress. Plain r²SCAN then relaxed its atoms once more. Each site is a random hollow of a cell. The film only relaxes about the defect, and isn't melted or annealed with it, so an impurity that was there during growth may be bonded otherwise. The search can move the defect by a bond or more, and to another place at each charge. Our plane-wave PAW DFT code relaxed each charge at fixed volume and spin, first in r²SCAN (500 eV) from distorted starts and from the neighbouring charges' structures, and then in HSE06 (450 eV) from the best of those, and at some sites also from the bond that two holes make in the cell with nothing added, at Γ. Spin–orbit coupling and zero-point motion are left out. Charged cells have Kumagai and Oba's correction, and vertical levels that of Gake et al., both in our own code, with the film's dielectric constants from perturbation theory in r²SCAN, at Γ in one to three of its cells. A carrier that is trapped away from the defect gets a point charge of its own, even in a neutral cell. Where such a neutral has one pair and no spin, the defect's point charge is shifted by the dipole of the ions' moves. With a distant carrier the correction is rough, and can be off by more than the error stated below.", "known_error": "In our tests, mostly on vacancies, H and main-group guests in oxides and nitrides, a site's thermodynamic level in HSE06 moved by 0.05 eV in VASP at the same structures (root mean square), by 0.2 in a cell four times as large, and by 0.2 with 60% more starts, which moved a mean of six sites by 0.1. Most hardly moved, and a few by 1 eV or more. Those starts moved HSE06's vertical levels by 0.4 eV, and formation energies in both HSE06 and r²SCAN by 0.2, apart from two sites in Si₃N₄. Where we compared them, HSE06's gaps of such cells lay from about 1.5 eV under measured ones (SiO₂ and AlN) to about 1 over (Nb₂O₅), so whether a level near an edge is in a real film's gap isn't settled.", "check_against_measurements": "In HSE06, eleven vertical levels in amorphous oxides were 0.9 eV from measured absorption, photoemission and detrapping energies (root mean square), which misses our bar of 0.6, though an absorption also has the attraction that these leave out. The error in a change was 1.2 eV, against 2.1 for predicting none. HSE06's thermodynamic levels in two silicate glasses failed against redox potentials in melts: under 80% of pairs were in order, and changes were worse than predicting none. A melt compensates each charge and these cells don't, and the errors follow the defect's charge, by about 1 eV for each unit.", "definitions": "A level is the Fermi level at which two relaxed charges are equal in energy, whatever barrier lies between them. A vertical level keeps the atoms of its first charge, and has no attraction between electron and hole. Each method's edges are its own highest filled and lowest empty levels of the same cell with nothing added. They can be tail states, and they and the film's own traps can lie on the miscoordinated atoms that a fast quench leaves. U is the level at which a charge gains an electron less that at which it loses one. It is given only at sites where every carrier is on or beside the defect, and the spin on the Ni changes in both steps with no bond between anions made or broken, so its mean needn't be the difference of the mean levels. A carrier counts as spread if under about half of it lies in a sphere of 15 atoms' volume. So small a cell can't hold a shallow, hydrogen-like state. A state with no unpaired electron is spin-restricted. Each method has its own state of each charge, which is the lowest that it found before any correction, except that one with a spread carrier has to be 0.7 eV lower to count, and one with a carrier trapped elsewhere 0.5 eV. Charges that weren't tried can be lower, as the film itself can trap further carriers. A bond is any contact within 0.45 Å of the covalent radii's sum that no third atom bridges at over 80°. But two cations, or two anions, that have two N or O neighbours in common count as bonded only if they share a filled orbital near the gap. Formation energies have the Fermi level at the method's own valence edge, and exchange atoms with fcc Ni. They leave out what the glass itself gained, where undoing the defect shows a gain. If the Ni held all the change, its formal valence would be the charge. An atom's spin or share is that in its Voronoi cell. Where a state lists contacts between the film's cations, two that have an N or O neighbour in common appear only if they share a filled orbital near the gap. A real bond can be missing from that list.", "charges_tried": ["+4", "+3", "+2", "+1", "0"], "site": "1 of 6", "place_angstrom": [2.5, 1.57, 7.64], "the_host_cells_atoms_by_number_of_bonds_in_r2scan": {"La": {"5": 2, "6": 22, "7": 17, "8": 1}, "O": {"3": 2, "4": 44, "5": 15, "6": 2}}, "structure_before_relaxing_made_from_the_r2scan_host": {"lattice_angstrom": [[12.027, 0.23, 0.23], [0.225, 12.414, -0.317], [0.245, -0.328, 12.133]], "positions_angstrom": {"La1": [8.21, 11.82, 6.51], "La2": [6.06, 0.1, 10.28], "La3": [2.31, 11.12, 9.7], "La4": [4.23, 10.18, 3.52], "La5": [5.82, 3.58, 11.82], "La6": [10.24, 11.91, 10.28], "La7": [8.06, 4.83, 2.61], "La8": [2.68, 5.59, 10.48], "La9": [1.64, 2.22, 10.28], "La10": [10.46, 7.85, 5.32], "La11": [8.44, 8.94, 8.68], "La12": [3.69, 0.41, 1.14], "La13": [8.68, 6.9, 11.78], "La14": [6.08, 7.59, 5.55], "La15": [1.89, 1.33, 4.78], "La16": [4.69, 2.47, 7.89], "La17": [1.86, 6.72, 3.96], "La18": [10.92, 2.04, 8.06], "La19": [7.89, 3.05, 5.91], "La20": [10.48, 9.98, 0.78], "La21": [12.02, 8.44, 9.94], "La22": [5.65, 0.74, 4.33], "La23": [10.21, 0.74, 4.25], "La24": [6.44, 10.21, 0.36], "La25": [6.69, 5.4, 8.74], "La26": [4.8, 11.11, 6.89], "La27": [12.77, 10.44, 3.64], "La28": [10.15, 3.08, 11.61], "La29": [5.02, 7.0, 1.94], "La30": [11.16, 4.2, 4.68], "La31": [8.05, 9.98, 3.64], "La32": [2.45, 8.18, 7.1], "La33": [12.13, 0.87, 1.32], "La34": [2.09, 3.74, 1.67], "La35": [11.43, 6.48, 1.63], "La36": [10.75, 5.68, 8.29], "La37": [7.64, 1.15, 1.41], "La38": [1.79, 4.49, 6.97], "La39": [4.96, 8.41, 9.93], "La40": [-0.36, 10.62, 6.63], "La41": [4.68, 4.27, 4.52], "La42": [2.13, 8.89, 0.52], "O43": [6.67, 15.31, 3.55], "O44": [10.18, 0.83, 12.66], "O45": [6.18, 3.08, 9.66], "O46": [8.02, 11.68, 11.45], "O47": [12.71, 5.19, 3.24], "O48": [3.74, 9.72, 8.36], "O49": [10.08, 10.51, 5.04], "O50": [8.19, 8.41, 5.53], "O51": [3.61, -0.27, 5.23], "O52": [4.93, 5.98, 10.16], "O53": [11.24, 11.61, 2.31], "O54": [4.13, 9.05, 5.65], "O55": [0.99, 9.72, 8.24], "O56": [7.79, 3.27, 0.75], "O57": [0.81, 8.76, 5.38], "O58": [8.37, 9.17, 1.33], "O59": [9.26, 3.05, 3.93], "O60": [9.66, 4.15, 6.99], "O61": [2.84, 3.67, 8.86], "O62": [6.36, 1.2, 6.61], "O63": [0.34, 0.31, 9.21], "O64": [3.15, 6.08, 5.79], "O65": [12.26, -0.14, 5.5], "O66": [0.18, 1.83, 3.12], "O67": [6.65, 5.93, 0.74], "O68": [6.82, 10.91, 8.23], "O69": [5.76, 1.3, 12.34], "O70": [12.46, 2.97, 6.36], "O71": [11.65, 3.73, 9.54], "O72": [9.92, 6.11, 3.69], "O73": [10.47, 8.05, 7.76], "O74": [12.19, 3.25, 0.33], "O75": [6.25, 5.93, 3.83], "O76": [5.4, -0.7, 2.39], "O77": [9.75, 11.13, 8.1], "O78": [3.37, 2.08, 2.91], "O79": [2.57, 8.07, 10.4], "O80": [2.37, 11.26, 1.96], "O81": [3.37, 2.91, 5.96], "O82": [1.17, 6.3, 8.57], "O83": [11.95, 6.03, 6.03], "O84": [6.0, 8.74, 3.21], "O85": [3.52, 5.35, 2.78], "O86": [7.18, 8.46, 10.69], "O87": [1.92, 6.2, 12.65], "O88": [3.96, 0.41, 8.9], "O89": [8.23, 12.45, 3.33], "O90": [9.57, 5.42, 0.74], "O91": [2.79, 8.46, 2.81], "O92": [9.47, 1.61, 9.86], "O93": [2.41, 12.83, 11.41], "O94": [6.44, 10.93, 5.06], "O95": [6.06, 4.38, 6.74], "O96": [6.32, 7.57, 7.95], "O97": [8.83, 6.16, 9.56], "O98": [11.71, 8.67, 2.54], "O99": [3.4, 3.55, 11.76], "O100": [4.47, 8.76, 0.38], "O101": [9.95, 9.49, 10.46], "O102": [0.57, 10.22, 11.31], "O103": [11.13, 7.52, 11.95], "O104": [4.73, -1.43, 11.38], "O105": [9.4, 1.2, 6.42], "Ni106": [2.5, 1.57, 7.64]}}, "gap_in_hse06_ev": 4.92, "gap_in_r2scan_ev": 3.86, "levels": [{"charges": "+4/+3", "above_valence_edge_in_hse06_ev": 1.19, "below_conduction_edge_in_hse06_ev": 3.73, "above_valence_edge_in_r2scan_ev": 0.08, "notes_on_hse06": ["Here a carrier lies mainly on the film's atoms beyond the defect's first neighbours at charge +4, in a trap that the film has anyway or that the defect made."]}, {"charges": "+3/+2", "above_valence_edge_in_hse06_ev": 1.04, "below_conduction_edge_in_hse06_ev": 3.88, "above_valence_edge_in_r2scan_ev": 0.53}, {"charges": "+2/+1", "above_valence_edge_in_hse06_ev": 2.33, "below_conduction_edge_in_hse06_ev": 2.6, "above_valence_edge_in_r2scan_ev": 1.63}, {"charges": "+1/0", "above_valence_edge_in_hse06_ev": 3.35, "below_conduction_edge_in_hse06_ev": 1.57, "above_valence_edge_in_r2scan_ev": 2.23}, {"charges": "+4/+2", "above_valence_edge_in_hse06_ev": 1.12, "below_conduction_edge_in_hse06_ev": 3.81, "above_valence_edge_in_r2scan_ev": 0.3, "notes_on_hse06": ["Here a carrier lies mainly on the film's atoms beyond the defect's first neighbours at charge +4, in a trap that the film has anyway or that the defect made."]}], "vertical_levels": [{"from_charge": "+3", "to_charge": "+2", "above_valence_edge_in_hse06_ev": 1.99, "below_conduction_edge_in_hse06_ev": 2.93}, {"from_charge": "+2", "to_charge": "+3", "above_valence_edge_in_hse06_ev": 0.12, "below_conduction_edge_in_hse06_ev": 4.8}, {"from_charge": "+2", "to_charge": "+1", "above_valence_edge_in_hse06_ev": 4.0, "below_conduction_edge_in_hse06_ev": 0.92}, {"from_charge": "+1", "to_charge": "+2", "above_valence_edge_in_hse06_ev": 1.13, "below_conduction_edge_in_hse06_ev": 3.79}, {"from_charge": "0", "to_charge": "+1", "above_valence_edge_in_hse06_ev": 2.16, "below_conduction_edge_in_hse06_ev": 2.76}], "u_by_charge_in_hse06_ev": {"+2": 1.29, "+1": 1.02}, "states_in_hse06": [{"charge": "+4", "unpaired_electrons": 0, "carriers": "some trapped elsewhere in the film", "lowest_of_the_charges_tried_at_fermi_levels": "below 1.12 eV", "formation_energy_in_r2scan_ev": -2.93, "correction_included_in_hse06_ev": 1.39, "bonds_of_the_added_Ni": "O at 1.87, O at 1.93, O at 1.95, O at 1.96 Å", "new_bonds_between_anions": ["O71–O92 at 1.47 Å"], "trapped_pairs": [{"what": "two holes, in a new bond", "mainly_on": [{"atom": "O71", "from_the_added_atom_angstrom": 4.6, "bonds": "O at 1.48, La at 2.54, La at 2.62, La at 2.74 Å"}, {"atom": "O92", "from_the_added_atom_angstrom": 5.4, "bonds": "O at 1.48, La at 2.45, La at 2.50, La at 2.59 Å"}]}], "other_minima": [{"uncorrected_energy_over_this_in_hse06_ev": 0.69, "unpaired_electrons": 2}, {"uncorrected_energy_over_this_in_hse06_ev": 1.6, "unpaired_electrons": 4}], "unpaired_electrons_tried_in_either_method": [0, 2, 4], "starts": {"HSE06": 5, "r²SCAN": 28}, "largest_force_ev_per_angstrom": 0.02, "relaxed_positions_of_atoms_that_moved_over_0.15_angstrom": {"La1": [8.48, 12.13, 6.57], "La2": [5.79, 0.2, 10.44], "La3": [2.54, 10.84, 9.92], "La4": [4.18, 10.22, 3.83], "La6": [9.55, 11.85, 10.16], "La8": [2.7, 5.37, 10.35], "La9": [1.82, 2.04, 10.35], "La10": [10.41, 7.56, 5.43], "La11": [8.43, 8.65, 8.65], "La12": [3.59, 0.48, 1.36], "La14": [6.25, 7.47, 5.56], "La16": [4.68, 2.4, 7.73], "La18": [11.45, 1.59, 7.74], "La19": [7.86, 3.25, 5.73], "La20": [10.54, 10.05, 0.64], "La21": [12.1, 8.24, 9.95], "La22": [5.68, 0.68, 4.5], "La23": [10.03, 0.77, 4.13], "La24": [6.33, 10.27, 0.47], "La25": [6.87, 5.21, 8.55], "La26": [5.22, 10.83, 7.14], "La29": [5.13, 7.08, 2.09], "La30": [11.19, 4.1, 4.47], "La32": [2.82, 8.02, 7.4], "La33": [12.0, 1.0, 1.3], "La34": [2.11, 3.98, 1.58], "La36": [10.57, 5.51, 8.28], "La37": [7.45, 1.32, 1.49], "La39": [5.13, 7.99, 10.14], "La40": [-0.23, 10.26, 6.77], "La41": [4.61, 4.19, 4.4], "La42": [2.13, 8.56, 0.49], "O43": [6.6, 15.18, 3.44], "O44": [10.15, 0.81, 12.29], "O45": [6.13, 2.66, 9.68], "O46": [7.72, 11.8, 11.59], "O48": [4.11, 9.53, 8.64], "O49": [10.21, 10.97, 5.07], "O50": [8.28, 8.5, 5.67], "O51": [3.63, -0.24, 5.97], "O52": [5.08, 5.62, 10.14], "O54": [4.31, 8.98, 5.87], "O55": [1.26, 9.45, 8.29], "O56": [7.8, 3.31, 0.59], "O57": [0.57, 8.6, 5.18], "O58": [8.39, 9.32, 1.39], "O59": [9.22, 3.06, 3.66], "O60": [8.78, 5.01, 6.96], "O61": [2.76, 3.48, 8.75], "O62": [6.58, 1.36, 6.56], "O63": [1.2, 0.23, 8.88], "O65": [12.89, -0.1, 6.5], "O66": [0.04, 1.76, 3.17], "O68": [7.46, 11.25, 8.52], "O69": [5.62, 1.39, 12.48], "O70": [12.45, 2.94, 6.18], "O71": [11.64, 3.44, 9.47], "O76": [5.22, -0.73, 2.57], "O77": [10.36, 12.07, 8.0], "O78": [3.25, 2.31, 2.9], "O79": [2.73, 7.73, 10.29], "O80": [2.4, 11.7, 2.77], "O82": [1.07, 6.06, 8.62], "O83": [11.69, 5.75, 6.14], "O84": [6.03, 8.78, 3.43], "O85": [3.53, 5.51, 2.76], "O86": [7.29, 8.61, 10.75], "O87": [1.81, 5.96, 12.51], "O88": [3.84, 0.21, 8.72], "O91": [2.77, 8.64, 2.9], "O92": [10.21, 3.14, 9.26], "O93": [2.33, 12.69, 11.53], "O94": [6.61, 11.05, 5.23], "O95": [5.88, 4.26, 6.69], "O96": [6.43, 7.45, 8.0], "O97": [8.8, 6.33, 9.61], "O98": [11.98, 8.8, 2.21], "O99": [3.39, 3.42, 11.67], "O100": [4.55, 8.62, 0.38], "O101": [10.17, 9.77, 10.27], "O102": [0.94, 9.75, 11.44], "O103": [10.95, 7.54, 11.9], "O104": [4.53, -1.33, 11.59], "O105": [9.55, 1.63, 6.27], "Ni106": [2.37, -0.04, 7.44]}}, {"charge": "+3", "unpaired_electrons": 1, "carriers": "on or beside the defect", "formation_energy_in_r2scan_ev": -2.85, "correction_included_in_hse06_ev": 0.84, "bonds_of_the_added_Ni": "O at 1.78, O at 1.81, O at 1.87, O at 1.92 Å", "atoms_with_most_spin": [{"atom": "Ni106", "spin": 0.89}], "other_minima": [{"uncorrected_energy_over_this_in_hse06_ev": 0.74, "unpaired_electrons": 3}, {"uncorrected_energy_over_this_in_hse06_ev": 0.9, "unpaired_electrons": 1, "carriers": "some trapped elsewhere in the film"}], "unpaired_electrons_tried_in_either_method": [1, 3], "starts": {"HSE06": 3, "r²SCAN": 33}, "largest_force_ev_per_angstrom": 0.032, "relaxed_positions_of_atoms_that_moved_over_0.15_angstrom": {"La1": [8.48, 12.09, 6.47], "La2": [5.79, 0.2, 10.45], "La3": [2.6, 10.81, 9.95], "La4": [4.2, 10.19, 3.83], "La6": [9.6, 12.11, 10.1], "La8": [2.75, 5.39, 10.37], "La10": [10.36, 7.49, 5.56], "La12": [3.55, 0.45, 1.33], "La13": [8.62, 6.75, 11.84], "La14": [6.31, 7.51, 5.63], "La15": [1.9, 1.3, 4.6], "La16": [4.75, 2.39, 7.75], "La17": [1.87, 6.8, 4.11], "La18": [11.27, 1.66, 7.86], "La19": [7.87, 3.23, 5.75], "La20": [10.49, 10.09, 0.54], "La21": [12.11, 8.31, 9.94], "La23": [10.06, 0.8, 4.07], "La25": [6.98, 5.15, 8.61], "La26": [5.26, 10.77, 7.14], "La27": [12.6, 10.44, 3.53], "La28": [10.02, 3.21, 11.48], "La29": [5.11, 7.07, 2.15], "La30": [11.2, 4.13, 4.49], "La32": [2.86, 7.89, 7.52], "La33": [11.92, 1.12, 1.2], "La34": [2.09, 3.97, 1.6], "La36": [10.66, 5.42, 8.4], "La37": [7.5, 1.29, 1.44], "La38": [1.69, 4.29, 6.99], "La39": [5.23, 7.96, 10.16], "La40": [-0.14, 10.3, 6.68], "La42": [2.16, 8.55, 0.49], "O44": [9.99, 0.84, 12.49], "O45": [6.08, 2.57, 9.73], "O46": [7.71, 11.78, 11.52], "O47": [12.68, 5.36, 3.24], "O48": [4.2, 9.48, 8.67], "O49": [10.31, 11.05, 4.93], "O50": [8.3, 8.68, 5.78], "O51": [3.53, -0.27, 6.06], "O52": [5.15, 5.62, 10.18], "O53": [11.24, 11.7, 2.14], "O54": [4.34, 8.91, 5.88], "O55": [1.33, 9.44, 8.23], "O56": [7.72, 3.33, 0.61], "O57": [0.42, 8.54, 5.09], "O58": [8.41, 9.45, 1.45], "O59": [9.22, 3.08, 3.71], "O60": [8.87, 4.94, 7.04], "O61": [2.96, 3.52, 8.79], "O62": [6.58, 1.33, 6.51], "O63": [1.22, 0.2, 8.76], "O65": [12.94, -0.09, 6.48], "O67": [6.63, 5.96, 0.89], "O68": [7.37, 11.2, 8.42], "O69": [5.6, 1.35, 12.49], "O70": [12.41, 2.87, 6.11], "O71": [12.06, 3.58, 9.05], "O73": [10.43, 7.85, 8.07], "O74": [12.09, 3.27, 0.14], "O75": [6.3, 5.87, 3.99], "O76": [5.23, -0.76, 2.54], "O77": [10.3, 11.79, 7.86], "O78": [3.26, 2.28, 2.88], "O79": [2.85, 7.73, 10.31], "O80": [2.43, 11.66, 2.8], "O81": [3.35, 2.78, 5.86], "O83": [11.75, 5.73, 6.18], "O84": [6.07, 8.77, 3.45], "O86": [7.44, 8.53, 10.73], "O87": [1.8, 5.98, 12.49], "O88": [3.8, 0.13, 8.67], "O91": [2.8, 8.59, 2.92], "O92": [9.8, 1.81, 9.68], "O93": [2.28, 12.72, 11.47], "O94": [6.5, 11.06, 5.15], "O95": [5.92, 4.23, 6.76], "O96": [6.64, 7.43, 8.08], "O97": [8.93, 5.27, 10.06], "O98": [11.99, 8.84, 2.07], "O100": [4.63, 8.61, 0.4], "O101": [10.27, 9.9, 10.25], "O102": [1.01, 9.72, 11.38], "O103": [10.87, 7.52, 11.82], "O104": [4.5, -1.35, 11.59], "O105": [9.52, 1.59, 6.24], "Ni106": [2.35, -0.06, 7.42]}}, {"charge": "+2", "unpaired_electrons": 0, "carriers": "on or beside the defect", "lowest_of_the_charges_tried_at_fermi_levels": "above 1.12 eV and below 2.33 eV", "formation_energy_in_r2scan_ev": -2.33, "correction_included_in_hse06_ev": 0.44, "bonds_of_the_added_Ni": "O at 1.87, O at 1.91, O at 1.95, O at 1.95 Å", "other_minima": [{"uncorrected_energy_over_this_in_hse06_ev": 0.11, "unpaired_electrons": 2}], "unpaired_electrons_tried_in_either_method": [0, 2], "starts": {"HSE06": 3, "r²SCAN": 24}, "largest_force_ev_per_angstrom": 0.019, "relaxed_positions_of_atoms_that_moved_over_0.15_angstrom": {"La1": [8.48, 12.06, 6.48], "La2": [5.78, 0.2, 10.43], "La3": [2.55, 10.86, 9.89], "La4": [4.19, 10.21, 3.82], "La6": [9.6, 12.1, 10.1], "La8": [2.75, 5.37, 10.37], "La10": [10.39, 7.52, 5.57], "La12": [3.55, 0.44, 1.32], "La13": [8.61, 6.74, 11.83], "La14": [6.31, 7.54, 5.63], "La16": [4.7, 2.35, 7.73], "La17": [1.88, 6.8, 4.09], "La18": [11.29, 1.63, 7.87], "La19": [7.86, 3.19, 5.76], "La20": [10.5, 10.08, 0.54], "La21": [12.08, 8.29, 9.93], "La23": [10.07, 0.79, 4.09], "La25": [6.94, 5.1, 8.61], "La26": [5.18, 10.83, 7.1], "La27": [12.59, 10.44, 3.53], "La28": [10.01, 3.2, 11.48], "La29": [5.11, 7.08, 2.15], "La30": [11.2, 4.13, 4.5], "La32": [2.85, 7.88, 7.51], "La33": [11.92, 1.12, 1.21], "La34": [2.09, 3.96, 1.6], "La36": [10.62, 5.39, 8.4], "La37": [7.49, 1.28, 1.44], "La38": [1.68, 4.3, 7.0], "La39": [5.21, 7.98, 10.13], "La40": [-0.08, 10.35, 6.68], "La42": [2.16, 8.57, 0.47], "O44": [9.99, 0.83, 12.49], "O45": [6.07, 2.61, 9.71], "O46": [7.71, 11.78, 11.51], "O47": [12.69, 5.36, 3.24], "O48": [4.17, 9.49, 8.64], "O49": [10.31, 11.01, 4.91], "O50": [8.31, 8.67, 5.79], "O51": [3.63, -0.22, 5.95], "O52": [5.14, 5.63, 10.19], "O53": [11.24, 11.69, 2.14], "O54": [4.32, 8.92, 5.86], "O55": [1.31, 9.4, 8.24], "O57": [0.46, 8.54, 5.1], "O58": [8.4, 9.43, 1.43], "O59": [9.22, 3.08, 3.73], "O60": [8.85, 4.87, 7.07], "O61": [2.95, 3.52, 8.79], "O62": [6.57, 1.3, 6.53], "O63": [1.15, 0.19, 8.82], "O65": [12.93, -0.08, 6.44], "O67": [6.63, 5.96, 0.9], "O68": [7.34, 11.2, 8.42], "O69": [5.6, 1.35, 12.47], "O70": [12.4, 2.88, 6.12], "O71": [12.04, 3.57, 9.06], "O73": [10.39, 7.8, 8.08], "O74": [12.08, 3.26, 0.14], "O75": [6.3, 5.89, 3.99], "O76": [5.24, -0.76, 2.52], "O77": [10.29, 11.74, 7.87], "O78": [3.26, 2.27, 2.87], "O79": [2.85, 7.71, 10.31], "O80": [2.42, 11.65, 2.77], "O83": [11.71, 5.72, 6.2], "O84": [6.07, 8.78, 3.43], "O86": [7.43, 8.51, 10.72], "O87": [1.79, 5.99, 12.49], "O88": [3.81, 0.17, 8.7], "O92": [9.78, 1.8, 9.68], "O93": [2.28, 12.72, 11.48], "O94": [6.53, 11.04, 5.15], "O95": [5.91, 4.2, 6.75], "O96": [6.62, 7.4, 8.07], "O97": [8.9, 5.24, 10.07], "O98": [11.99, 8.84, 2.07], "O100": [4.63, 8.61, 0.39], "O101": [10.24, 9.86, 10.26], "O102": [0.98, 9.71, 11.36], "O103": [10.86, 7.5, 11.83], "O104": [4.51, -1.35, 11.58], "O105": [9.52, 1.55, 6.25], "Ni106": [2.36, -0.03, 7.41]}}, {"charge": "+1", "unpaired_electrons": 1, "carriers": "on or beside the defect", "lowest_of_the_charges_tried_at_fermi_levels": "above 2.33 eV and below 3.35 eV", "formation_energy_in_r2scan_ev": -0.69, "correction_included_in_hse06_ev": 0.17, "bonds_of_the_added_Ni": "O at 1.92, O at 1.99, O at 2.05 Å", "atoms_with_most_spin": [{"atom": "Ni106", "spin": 0.94}], "other_minima": [{"uncorrected_energy_over_this_in_hse06_ev": 0.22, "unpaired_electrons": 1}], "unpaired_electrons_tried_in_either_method": [1, 3], "starts": {"HSE06": 2, "r²SCAN": 19}, "largest_force_ev_per_angstrom": 0.025, "relaxed_positions_of_atoms_that_moved_over_0.15_angstrom": {"La1": [8.41, 12.0, 6.47], "La2": [5.81, 0.24, 10.44], "La3": [2.56, 10.88, 9.87], "La4": [4.24, 10.18, 3.8], "La6": [9.6, 12.08, 10.13], "La8": [2.7, 5.42, 10.36], "La10": [10.42, 7.8, 5.54], "La12": [3.57, 0.45, 1.3], "La14": [6.23, 7.45, 5.65], "La15": [1.87, 1.29, 4.61], "La16": [4.68, 2.4, 7.75], "La18": [11.15, 1.75, 7.9], "La19": [7.83, 3.15, 5.76], "La20": [10.51, 10.11, 0.62], "La22": [5.66, 0.65, 4.46], "La25": [6.95, 5.05, 8.66], "La26": [5.12, 10.86, 7.1], "La28": [10.01, 3.23, 11.49], "La29": [5.09, 7.07, 2.12], "La30": [11.16, 4.28, 4.53], "La32": [2.64, 8.01, 7.29], "La33": [11.93, 1.1, 1.19], "La34": [2.02, 3.92, 1.58], "La35": [11.35, 6.63, 1.63], "La36": [10.64, 5.49, 8.36], "La37": [7.52, 1.27, 1.51], "La38": [1.67, 4.35, 6.97], "La39": [5.15, 7.98, 10.07], "La40": [-0.04, 10.56, 6.66], "La41": [4.56, 4.17, 4.42], "La42": [2.15, 8.6, 0.48], "O43": [6.58, 15.17, 3.46], "O44": [10.0, 0.82, 12.51], "O45": [6.1, 2.74, 9.71], "O46": [7.74, 11.79, 11.56], "O47": [12.67, 5.37, 3.21], "O48": [4.07, 9.48, 8.57], "O49": [10.25, 10.33, 5.01], "O50": [8.2, 8.53, 5.88], "O51": [3.58, -0.26, 5.84], "O52": [5.1, 5.64, 10.22], "O54": [4.33, 8.92, 5.83], "O55": [1.22, 9.54, 8.3], "O58": [8.4, 9.4, 1.42], "O59": [9.24, 3.12, 3.79], "O60": [8.9, 4.71, 7.12], "O61": [2.91, 3.56, 8.78], "O62": [6.5, 1.26, 6.56], "O63": [1.0, 0.25, 8.66], "O66": [0.11, 1.96, 2.99], "O68": [7.29, 11.17, 8.41], "O69": [5.62, 1.38, 12.49], "O70": [12.33, 2.95, 6.12], "O71": [11.98, 3.64, 9.09], "O72": [9.9, 6.32, 3.74], "O73": [10.38, 7.89, 8.05], "O74": [12.07, 3.25, 0.11], "O75": [6.27, 5.83, 3.95], "O76": [5.31, -0.74, 2.5], "O77": [10.22, 11.76, 7.87], "O78": [3.24, 2.29, 2.87], "O79": [2.79, 7.77, 10.37], "O80": [2.48, 11.65, 2.68], "O83": [11.74, 5.89, 6.15], "O84": [6.07, 8.73, 3.42], "O86": [7.37, 8.51, 10.69], "O87": [1.78, 6.01, 12.5], "O88": [3.96, 0.25, 8.87], "O92": [9.7, 1.82, 9.71], "O95": [5.91, 4.22, 6.74], "O96": [6.6, 7.35, 8.1], "O97": [8.93, 5.34, 10.06], "O98": [11.99, 8.83, 2.14], "O100": [4.62, 8.61, 0.36], "O101": [10.21, 9.87, 10.33], "O102": [0.96, 9.8, 11.41], "O103": [10.88, 7.55, 11.86], "O104": [4.53, -1.34, 11.57], "O105": [9.43, 1.5, 6.29], "Ni106": [2.48, 0.08, 7.46]}}, {"charge": "0", "unpaired_electrons": 0, "carriers": "on or beside the defect", "lowest_of_the_charges_tried_at_fermi_levels": "above 3.35 eV", "formation_energy_in_r2scan_ev": 1.54, "bonds_of_the_added_Ni": "O at 1.86, O at 1.90, La at 2.69, La at 2.79, La at 3.75 Å", "unpaired_electrons_tried_in_either_method": [0, 2], "starts": {"HSE06": 1, "r²SCAN": 20}, "largest_force_ev_per_angstrom": 0.03, "relaxed_positions_of_atoms_that_moved_over_0.15_angstrom": {"La3": [2.53, 10.8, 9.91], "La6": [10.17, 12.04, 10.13], "La10": [10.46, 7.91, 5.5], "La11": [8.47, 9.09, 8.68], "La25": [6.81, 5.22, 8.76], "La28": [10.1, 3.19, 11.53], "La33": [12.06, 1.02, 1.3], "La39": [5.1, 8.2, 9.94], "La40": [-0.18, 10.75, 6.68], "O45": [6.08, 2.85, 9.69], "O46": [7.96, 11.74, 11.28], "O48": [3.92, 9.57, 8.39], "O49": [10.23, 10.44, 4.89], "O50": [8.22, 8.62, 5.71], "O52": [5.07, 5.82, 10.19], "O63": [0.13, 0.12, 8.64], "O72": [9.95, 6.31, 3.78], "O73": [10.33, 7.88, 7.97], "O79": [2.75, 7.99, 10.41], "O88": [3.82, 0.38, 8.75], "O90": [9.56, 5.39, 0.89], "O91": [2.93, 8.36, 2.81], "O92": [9.49, 1.73, 9.77], "O96": [6.51, 7.41, 8.01], "O97": [8.87, 5.48, 9.94], "O98": [11.93, 8.78, 2.22], "O100": [4.63, 8.69, 0.37], "O101": [10.09, 9.69, 10.41], "O102": [0.79, 9.91, 11.36], "O103": [10.93, 7.46, 11.88], "Ni106": [1.96, 0.32, 8.39]}}]}